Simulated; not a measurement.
{"formula": "Sr16Cu8O16(BO3)(CO3)7", "space_group": "P1", "property": "orbital make-up of the electronic states", "method": {"name": "r²SCAN, with Löwdin's projections of the states", "program": "our DFT code", "known_error": "In our tests on 61 crystals, our DFT code and VASP agreed within 0.05 eV on a centre and 1 point on a share nine times in ten, but another choice of orbitals often changes a share by 10 to 60% of itself, and typically moves a centre by 0.1 eV, or by 0.3 for an early metal's d and 0.7 for a metal's p."}, "notes": ["Our DFT code projects the states on free atoms' orbitals, made orthogonal by Löwdin's method, and our own script averages over energy, so counts and shares are approximate.", "A shell's centre is the mean energy of the middle 80% of its filled states, over all its element's atoms, and its marks are the means around their 10% and 90% points. Its count includes its share of the bonds, so a formally empty shell has one too.", "What a shell has below the lowest energy that is counted, as in the 2s bands of N, O and F, is left out, so its count can be short.", "Energies are from the Fermi level, and states are counted down to −12 eV. A shell may have gaps between its marks, so its centre is a mean and needn't be a level. Weight in a distant band can pull a mark far out, and the centre too.", "Densities of states are of both spins, and are converged to about 5%, except beside narrow peaks and in dips. Those at the Fermi level are averaged over about 0.1 eV, so beside a steep edge they take in its tail.", "The rest of the states lies in shells that aren't named, such as most elements' outer s, or in no orbital, as between the atoms. Most metals' empty p shells aren't projected on, so their neighbours' counts and shares take in part of that weight.", "The empty d shell of Sr is projected on for the shares, and not for the counts.", "The d shell of Sr is wide enough to take in part of the neighbours' states, so its weight at the Fermi level can be too high.", "The remaining notes are on the crystal's structure and ground state.", "Without a U, r²SCAN can turn an insulating oxide or halide with moments into a metal.", "r²SCAN can give a metal moments that are too large, or that the real one lacks, and can choose the wrong order."], "caution": "The crystal's structure or ground state is in some doubt; see the notes after the results.", "structure": {"cell": {"a": 9.336, "b": 9.282, "c": 10.917, "alpha": 89.91, "beta": 90.08, "gamma": 71.92}, "sites": [["Sr", "1a", 0, 0, 0], ["Sr", "1a", -0.0009, 0.5087, 0.7656], ["Sr", "1a", 0.0159, 0.5203, 0.2466], ["Sr", "1a", 0.238, 0.761, 0.2608], ["Sr", "1a", 0.2332, 0.7367, 0.7501], ["Sr", "1a", 0.2647, 0.261, 0.0179], ["Sr", "1a", 0.2496, 0.2625, 0.4978], ["Sr", "1a", 0.482, 0.5077, -0.0036], ["Sr", "1a", 0.48, 0.4899, 0.5166], ["Sr", "1a", 0.506, 0.0151, 0.2385], ["Sr", "1a", 0.5006, 0.007, 0.7698], ["Sr", "1a", 0.7307, 0.2381, 0.7462], ["Sr", "1a", 0.7337, 0.25, 0.2624], ["Sr", "1a", 0.7491, 0.7588, 0.4968], ["Sr", "1a", 0.7616, 0.7731, 0.0144], ["Sr", "1a", 0.9798, 0.9866, 0.5166], ["Cu", "1a", 0.1142, 0.6232, 0.5056], ["Cu", "1a", 0.1281, 0.6362, 0.0051], ["Cu", "1a", 0.3635, 0.3705, 0.7569], ["Cu", "1a", 0.3773, 0.3879, 0.2566], ["Cu", "1a", 0.6268, 0.1343, 0.005], ["Cu", "1a", 0.6125, 0.1215, 0.505], ["Cu", "1a", 0.877, 0.8875, 0.2563], ["Cu", "1a", 0.865, 0.8722, 0.7565], ["B", "1a", 0.3697, 0.8949, 0.0109], ["C", "1a", 0.1131, 0.1513, 0.2603], ["C", "1a", 0.1105, 0.132, 0.7507], ["C", "1a", 0.3584, 0.883, 0.5063], ["C", "1a", 0.607, 0.6322, 0.7538], ["C", "1a", 0.6216, 0.6382, 0.2566], ["C", "1a", 0.8676, 0.3928, 1.0047], ["C", "1a", 0.858, 0.3831, 0.5086], ["O", "1a", -0.0031, 0.7543, 0.881], ["O", "1a", 0.0528, 0.0218, 0.755], ["O", "1a", 0.0045, 0.1951, 0.1837], ["O", "1a", 0.1198, 0.0484, 0.3406], ["O", "1a", 0.0608, 0.2363, 0.6703], ["O", "1a", 0.2169, 0.2177, 0.2598], ["O", "1a", 0.2131, 0.1362, 0.8273], ["O", "1a", 0.2415, 0.4972, 0.8804], ["O", "1a", 0.2548, 0.5153, 0.1311], ["O", "1a", 0.2499, 0.509, 0.3806], ["O", "1a", 0.2887, 0.7818, 0.5092], ["O", "1a", 0.2354, 0.493, 0.6312], ["O", "1a", 0.2615, 0.9551, 0.0982], ["O", "1a", 0.3603, 0.7843, 0.9306], ["O", "1a", 0.3228, 0.9911, 0.5838], ["O", "1a", 0.4596, 0.8726, 0.4243], ["O", "1a", 0.5024, 0.2639, 0.1319], ["O", "1a", 0.4981, 0.2561, 0.8809], ["O", "1a", 0.4899, 0.9544, 1.0032], ["O", "1a", 0.4869, 0.2456, 0.6314], ["O", "1a", 0.4935, 0.2541, 0.3819], ["O", "1a", 0.5115, 0.6786, 0.1816], ["O", "1a", 0.5605, 0.7368, 0.6732], ["O", "1a", 0.5461, 0.5242, 0.7572], ["O", "1a", 0.7257, 0.704, 0.2515], ["O", "1a", 0.6315, 0.5365, 0.3388], ["O", "1a", 0.7107, 0.6325, 0.8307], ["O", "1a", 0.7439, 1.003, 0.3797], ["O", "1a", 0.7351, -0.0072, 0.6305], ["O", "1a", 0.7551, 0.4292, 0.0775], ["O", "1a", 0.7518, 0.007, 0.8789], ["O", "1a", 0.7594, 0.0169, 0.1308], ["O", "1a", 0.8052, 0.4843, 0.5907], ["O", "1a", 0.8024, 0.2717, 0.5], ["O", "1a", 0.9679, 0.4629, 0.0124], ["O", "1a", 0.8839, 0.2901, 0.9224], ["O", "1a", 0.9822, 0.7412, 0.6313], ["O", "1a", 0.962, 0.3919, 0.4353], ["O", "1a", 0.9946, 0.7555, 0.3815], ["O", "1a", 1.0073, 0.7672, 0.1316]], "relaxed_in": "r²SCAN", "starting_structure": "a calculated one from the Materials Project"}, "values": {"filled_shells": {"Cu 3d": {"electrons_per_atom": 9.2, "centre_eV": -2.54, "lower_mark_eV": -4.8, "upper_mark_eV": -1.0}, "B 2p": {"electrons_per_atom": 1.0, "centre_eV": -4.7, "lower_mark_eV": -5.6, "upper_mark_eV": -3.6}, "C 2p": {"electrons_per_atom": 1.4, "centre_eV": -7.56, "lower_mark_eV": -8.1, "upper_mark_eV": -6.9}, "O 2p": {"electrons_per_atom": 5.0, "centre_eV": -3.7, "lower_mark_eV": -7.8, "upper_mark_eV": -1.3}}, "states_at_the_fermi_level_per_eV_per_atom": 0.058, "mean_states_per_eV_per_atom_in_ranges_from_the_fermi_level": {"−1.5 to 0 eV": 0.45, "−0.3 to 0 eV": 0.084, "0 to 0.3 eV": 0.045, "0 to 1.5 eV": 0.049}, "shares_at_the_fermi_level_percent": {"O 2p": 55, "Cu 3d": 39, "the rest": 6}, "states_at_the_fermi_level_per_eV_per_atom_of_its_element": {"Sr 4d": 0.001, "Cu 3d": 0.2, "B 2p": 0.0, "C 2p": 0.0, "O 2p": 0.057}}, "ground_state": {"method": "r²SCAN", "program": "our DFT code", "energy_above_hull_meV_per_atom": 22, "magnetic_order": "ferrimagnetic", "kind_of_order_is_decided_in_this_method": false}, "notes_on_the_results": {"notes": ["Within 1.5 eV of the Fermi level the density of states, per eV and atom and averaged over about 0.1 eV, is highest (0.89) at −1.10 eV. It stays above half of that from −2.43 to −0.73 eV, which reaches beyond those 1.5 eV. Within 1.5 eV of the Fermi level it is lowest (0.010) at +0.35 eV.", "The remaining notes are on the crystal's structure and ground state.", "The crystal's relaxation moved far from the starting structure."]}, "run_times": {"this_property": ["Our DFT code, r²SCAN single point with density of states, 2 runs (72 atoms, 4×4×4 k-mesh, 384-point k-mesh for the density of states, spin-polarised): 53 min to 2.9 h each on 16 vCPUs.", "Of these, the runs added for the analysis of the shells (methods run: r²SCAN) used 46 vCPU-hours.", "Of these, the runs added for the analysis of the Fermi level (methods run: r²SCAN) used 14 vCPU-hours.", "A calculation may also rest on runs that weren't added for it."]}}